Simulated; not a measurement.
{"formula": "ZnGaAlTe4", "space_group": "I-4", "property": "refractive index and optical absorption", "method": {"name": "r²SCAN with spin–orbit coupling, by independent particles, with the shift that would give HSE06's gap without the coupling, and without excitons, local fields or phonons", "program": "dft", "known_error": "In our tests it missed 15 measured gaps of compounds of Tl, Pb or Bi by 0.4 eV on average, mostly too low, and eight refractive indices were 4% too high."}, "notes": ["Each transition is smeared by 0.1 eV, which limits how well an onset is placed.", "The onsets share the error of HSE06's gap. In our tests on 150 semiconductors to which it gave 1 to 4 eV, HSE06 missed the measured gap by 0.3 eV on average, and was up to about 1 eV too narrow in ionic ones.", "The remaining notes are on the crystal's structure and ground state.", "The gap in r²SCAN+rVV10 is typically 20 to 30% too narrow, by our tests.", "With spin–orbit coupling a gap in r²SCAN+rVV10 is usually too narrow, so it needn't be nearer the real one than the gap without."], "caution": "Some of these results are doubtful; see the notes after them.", "values": {"refractive_index_at_long_wavelengths": 2.85, "electronic_permittivity": 8.13, "refractive_index_at_589_nm": 3.26, "refractive_index_at_589_nm_by_polarisation": {"across c": 3.24, "along c": 3.32}, "birefringence_at_long_wavelengths": 0.016, "birefringence_at_589_nm": 0.083, "abbe_number": null, "onset_of_direct_absorption_at_1_per_μm_eV": 1.89, "onset_above_band_gap_eV": 0.37, "onset_of_direct_absorption_at_10_per_μm_eV": 2.61, "direct_absorption_at_589_nm_per_μm": 2.0, "efficiency_of_an_ideal_solar_cell_0.5_μm_thick_by_direct_absorption_percent": 19.2}, "structure": {"cell": {"a": 5.988, "c": 11.8}, "sites": [["Zn", "2a", 0, 0, 0], ["Ga", "2b", 0, 0, 0.5], ["Al", "2c", 0, 0.5, 0.25], ["Te", "8g", 0.2336, 0.2634, 0.6335]], "relaxed_in": "r²SCAN+rVV10", "starting_structure": "a calculated one, made by putting other elements into a structure from the Materials Project or the Crystallography Open Database and relaxing it with the learned potential PET-OMat"}, "ground_state": {"method": "r²SCAN+rVV10", "program": "dft", "energy_above_hull_meV_per_atom": 1, "magnetic_order": "none"}, "notes_on_the_results": {"notes": ["Every transition is moved up by 0.40 eV, which without the coupling would make the least direct gap 2.03 eV, as in HSE06. The coupling narrows r²SCAN's least direct gap by 0.27 eV, to 1.37 eV, which the shift makes 1.77 eV. It narrows r²SCAN's band gap by 0.27 eV, and the same change turns the 1.79 eV in HSE06 into 1.52 eV.", "Some polarisation reaches 1 per μm at 1.86 eV, and at 1.95 eV all of them do, a spread of 0.09 eV. By axis, it is first reached at 1.86 eV across c and 1.95 eV along c.", "Up to 9 eV, the mean ε₂, smoothed, has a peak of 14 at 5.0 eV.", "Light of 589 nm lies above the direct gap, so the index there is the real part of a complex one, which we haven't tested and which can change fast with the wavelength. The mean index rises by 0.3431 from 656 to 486 nm, for an Abbe number of 6.6, which doesn't count, since the crystal absorbs at or near those wavelengths.", "Sunlight (AM1.5G) offers 28.3 mA/cm² above the band gap of 1.52 eV, of which a film 500 nm thick on a mirror, with no reflection at its front, absorbs 17.2 by direct transitions. With only the radiative loss of a perfect absorber with that gap, a film's efficiency would be 19.2%.", "Without the coupling, by the same functional and shift, absorption would reach 1 per μm at 2.11 eV, which is 0.32 eV above its band gap of 1.79 eV; the spread between polarisations would be 0.10 eV; at 589 nm the absorption would be 0.90 per μm and the index 3.26; a film's efficiency would be 16.6%."]}, "run_times": {"this_property": ["r²SCAN single point, 2 runs (7 atoms): 13 s (4×4×4 k-mesh) and 16 s (200 k-points) on 4 vCPUs (AMD EPYC).", "r²SCAN single point with band energies, 2 runs (7 atoms, 4×4×4 k-mesh): 14 s (bands at 27 k-points) and 22 s (bands at 62 k-points) on 4 vCPUs (AMD EPYC).", "HSE06 single point with band energies (7 atoms, 75 k-points, bands at 4 k-points): 38 s on 16 vCPUs (AMD EPYC).", "r²SCAN+SOC single point with band energies (7 atoms, 4×4×4 k-mesh, with a search for the band edges over many further k-points): 9 s on 16 vCPUs (AMD EPYC).", "r²SCAN+SOC single point with independent-particle optics (7 atoms, 75 k-points, 4,800-point k-mesh for the optics, 76 empty bands): 85 min on 16 vCPUs (AMD EPYC).", "r²SCAN single point with independent-particle optics (7 atoms, 75 k-points, 4,800-point k-mesh for the optics, 38 empty bands): 3.4 min on 16 vCPUs (AMD EPYC).", "r²SCAN single point with independent-particle optics (7 atoms, 75 k-points, 38 empty bands): 77 s on 4 vCPUs (AMD EPYC).", "Together these used 24 vCPU-hours."]}}